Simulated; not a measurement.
{"formula": "Zr3TiN4", "space_group": "Pm-3m", "property": "electron–phonon coupling and superconductivity", "method": {"name": "An attempt at harmonic phonons and their coupling to the electrons by linear response in r²SCAN, without spin–orbit coupling, and then at the isotropic Eliashberg equations, with an assumed μ* of 0.13, the conventional value (arXiv:cond-mat/9604124), which we take at the phonons' root mean square energy", "program": "dft", "known_error": "In our tests on 39 superconductors it gave 0.3 to 5.5 times the measured transition temperature, and typically 1.3 times, on 20 its λ was typically 1.5 times the value inferred from experiment, and a few metals that hardly superconduct, or don't, got transitions of up to 12 K."}, "notes": ["The DFT code relaxed the crystal again in r²SCAN, where its volume is the same. Linear response gave its harmonic phonons and their coupling to the electrons, on a mesh that stands for a supercell 14 Å wide. The electrons' smearing of 0.4 eV, with which the phonons were calculated, can hide a weak charge-density wave."], "caution": "Some of these results are doubtful; see the notes after them.", "values": {"electron_phonon_coupling_lambda": null, "superconducting_temperature_K": null}, "structure": {"cell": {"a": 4.517}, "sites": [["Zr", "3c", 0, 0.5, 0.5], ["Ti", "1a", 0, 0, 0], ["N", "1b", 0.5, 0.5, 0.5], ["N", "3d", 0.5, 0, 0]], "relaxed_in": "r²SCAN", "starting_structure": "an ordered model of a disordered alloy, made by putting other elements into a structure from the Materials Project or the Crystallography Open Database and relaxing it with the learned potential PET-OMat"}, "ground_state": {"method": "r²SCAN", "program": "dft", "energy_above_hull_meV_per_atom": 63, "magnetic_order": "antiferromagnetic", "kind_of_order_is_decided_in_this_method": false}, "notes_on_the_results": {"notes": ["No value is given. The ground state has moments, which a run in PBEsol didn't keep, and this calculation is of the crystal without them.", "The run's numbers follow all the same. They may be far off.", "Coupling: λ = 1.02, with 0.38 states per eV per atom at r²SCAN's Fermi level. The phonons that couple have a logarithmic mean of 23.4 meV and a root mean square of 32.9 meV, so λ⟨ω²⟩ = 1102 meV². That product goes inversely as the mass of the atoms that move, so it weighs light atoms most, and compares the strength of scattering only between crystals of like masses. The highest phonon is 67.9 meV.", "Phonons under 20.3 meV give half of λ. By wavevector, the 38% of the zone that couples most strongly gives half. The three lowest of the 24 branches give 46%. By the atoms that move, Zr gives 0.38, Ti gives 0.39 and N gives 0.25.", "Transition: the isotropic Eliashberg equations give 16.1 K with an assumed repulsion of μ* = 0.13 at the phonons' root mean square energy, 19.3 K with 0.10 and 13.1 K with 0.16. McMillan's formula gives 16.8 K, and Allen and Dynes's 17.9 K.", "The anisotropic equations, which let the gap vary over the Fermi surface as it can in a clean crystal, and follow the density of states away from the Fermi level, give 16.7 K. At a quarter of that temperature, the middle 90% of the states at the Fermi level have gaps of 2.08 to 3.09 meV, a spread of 37% of their mean.", "The coupling makes the electrons 1 + λ = 2.02 times as heavy, and with that their heat capacity over the temperature is γ = 14.53 mJ/(mol K²) per formula unit. The bands alone give a plasma energy of E = 8.1 eV and a Fermi speed of v = 0.87 × 10⁶ m/s, in the mean over directions. Without defects, the London penetration depth is then ħc√(1 + λ)/E = 35 nm. Mitrović's fit gives a superconducting gap of Δ = 2.67 meV for the isotropic transition, and so a coherence length of ħv/(πΔ(1 + λ)) = 33.7 nm.", "With an eighth of the points on the mesh for the Fermi surface, λ comes out 5% lower, and the transition 1.5 K lower. The full mesh's density of states is within 3% of the converged one. The phonons' own mesh wasn't refined. The phonons were calculated directly at none of the wavevectors that would double the primitive cell, so an instability there could be missed.", "The remaining notes are on the crystal's structure and ground state.", "The magnetic order is undecided, since the lowest states are too close to rank with confidence. Only some starts reach its moments, and DFT often gives such a metal moments that the real one lacks, so this one's may not be real."]}, "run_times": {"this_property": ["r²SCAN single point, 2 runs (8 atoms): 2 s (5×5×5 k-mesh) and 5 s (11×11×11 k-mesh) on 4 vCPUs.", "r²SCAN relaxation (8 atoms, 500 k-points, 3 steps): 5 s on 4 vCPUs (Intel Xeon 6975P-C).", "r²SCAN DFPT electron–phonon coupling with its ground state, Boltzmann resistivity and Eliashberg equations (8 atoms, 6×6×6 k-mesh, 3×3×3 q-mesh, 18×18×18 fine k- and q-mesh): 27 min on 16 vCPUs (AMD EPYC).", "Together these used 7.2 vCPU-hours."]}}